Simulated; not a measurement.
{"formula": "La3FeGaS7", "space_group": "P6_3", "property": "electronic permittivity and Born charges", "method": {"name": "HSE06 perturbation theory, with the ions held, on the structure from r²SCAN, in its magnetic order and averaged over that order's domains", "program": "dft", "known_error": "In our tests of HSE06 on 15 magnetic insulators, beside four in which it gave no value or didn't finish, the electronic permittivity was typically 6% from the measured one, and no crystal's mean error was much over 10%, except in two compounds of Eu, whose values were 20 and 51% too high."}, "notes": ["The indices and the reflectance, at normal incidence, hold well below the gap and above the vibrations, and the polarisability is by Clausius and Mossotti's relation. A single permittivity is a mean over directions, and the single index and the reflectance follow from the mean electronic permittivity. The principal indices are listed lowest first, and the birefringence is their spread.", "Tensors have x along a and y in the plane of a and b, and a Born tensor is that of the atom at its site's listed position, with a row for each direction of the field. An element's sites are numbered in the structure's order.", "The structure's stability wasn't tested in HSE06.", "The remaining notes are on the crystal's structure and ground state.", "r²SCAN can choose the wrong magnetic order, or give one to a crystal that really has none."], "caution": "Some of these results are doubtful; see the notes after them.", "structure": {"cell": {"a": 10.194, "c": 6.095}, "sites": [["La", "6c", 0.1426, 0.3738, 0], ["Fe", "2a", 0, 0, 0.207], ["Ga", "2b", "1/3", "2/3", 0.5801], ["S", "2b", "1/3", "2/3", 0.2133], ["S", "6c", 0.0886, 0.2287, 0.451], ["S", "6c", 0.0983, 0.5791, 0.7264]], "relaxed_in": "r²SCAN", "starting_structure": "a measured one from the Crystallography Open Database"}, "values": {"electronic_permittivity": 6.31, "refractive_index": 2.51, "principal_refractive_indices": [2.507, 2.507, 2.525], "birefringence": 0.018, "reflectance_below_the_gap": 0.185, "electronic_polarisability_Å3_per_formula_unit": 41.9, "electronic_permittivity_tensor": [[6.28, 0, 0], [0, 6.28, 0], [0, 0, 6.38]], "born_charges_e": [{"site": "La", "mean": 4.25, "tensor": [[3.65, -0.2, -0.32], [-0.11, 5.32, -0.56], [-0.26, -0.07, 3.77]]}, {"site": "Fe", "mean": 1.96, "tensor": [[1.66, -0.02, 0], [0.02, 1.66, 0], [0, 0, 2.57]]}, {"site": "Ga", "mean": 2.62, "tensor": [[2.42, 0.09, 0], [-0.09, 2.42, 0], [0, 0, 3.02]]}, {"site": "S1", "mean": -2.42, "tensor": [[-2.25, -0.01, 0], [0.01, -2.25, 0], [0, 0, -2.76]]}, {"site": "S2", "mean": -2.56, "tensor": [[-2.71, -0.03, -0.09], [-0.15, -2.23, 0.24], [-0.01, 0.18, -2.74]]}, {"site": "S3", "mean": -2.4, "tensor": [[-2.76, 0.24, -0.25], [0.3, -2.49, 0.17], [-0.34, 0.14, -1.97]]}]}, "ground_state": {"method": "r²SCAN", "program": "dft", "energy_above_hull_meV_per_atom": 0, "magnetic_order": "antiferromagnetic", "kind_of_order_is_decided_in_this_method": false}, "notes_on_the_results": {"notes": ["The field's k-mesh was a little too coarse. So HSE06's response is corrected by half of the change that PBEsol+U shows from that mesh to a converged one, since HSE06's electronic permittivity changed by about that share in our tests. Uncorrected, the mean electronic permittivity is 6.22.", "Where the gap without exact exchange is narrow or closed, as it is here, HSE06's electronic permittivity can be far off.", "The remaining notes are on the crystal's structure and ground state.", "The magnetic order is undecided, since the states that were compared may fill their orbitals differently.", "A distortion to a lower symmetry strains the crystal by up to 0.6% and shifts atoms by up to 0.04 Å, which is averaged out in the structure that is given.", "Without a U, the gap in r²SCAN of a compound with moments on an open d shell can be several times too narrow."]}, "run_times": {"this_property": ["HSE06 single point (24 atoms, 16 k-points, spin-polarised): 5.4 min on 16 vCPUs (AMD EPYC).", "HSE06 DFPT permittivity and Born charges with their ground state (24 atoms, 16 k-points, spin-polarised): 2.3 h on 32 vCPUs (AMD EPYC).", "PBEsol+U single point, 3 runs (spin-polarised): from 62 s (24 atoms, 80 k-points) to 2.0 min (48 atoms, 40 k-points) on 16 vCPUs, summing to 4.2 min.", "PBEsol+U search for the lowest filling of the orbitals, with its SCF unconverged (48 atoms, 4 k-points, spin-polarised, light settings): 8.3 min on 4 vCPUs (AMD EPYC).", "PBEsol+U single point with band energies, 2 runs (24 atoms, 80 k-points, spin-polarised): 95 s (bands at 53 k-points) and 2.1 min (bands at 60 k-points) on 16 vCPUs (AMD EPYC).", "PBEsol+U DFPT permittivity and Born charges with their ground state (24 atoms, 16 k-points, spin-polarised): 6.4 min on 16 vCPUs (AMD EPYC).", "PBEsol+U DFPT permittivity and Born charges with their ground state (24 atoms, 32 k-points, 256-point k-mesh for the field's response in a reduced basis, spin-polarised): 22 min on 32 vCPUs (Intel Xeon).", "Together these used 92 vCPU-hours."]}}